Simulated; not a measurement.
{"series": "Core levels after adsorption of compounds of Al on amorphous HfO₂ with 6.7 F per nm²", "what_changes": "the ligands", "about": "These values are gathered from the members' own records, and the series may have further members that aren't given here. A pair of members is compared in the methods that have both. The methods disagree on it if two put it in opposite orders, each by more than any stated margin, and it's otherwise too close to tell if one is within that margin. Signs are counted likewise. A percentage is null where the mean size is within the margin. Agreement between methods doesn't show that they're right.", "quantities": [{"quantity": "Al 2p3/2 binding energy from the clean face's vacuum level, in eV", "methods_and_checks": ["Plane-wave PAW DFT in VASP 6.6.1, as the difference of total energies with and without a core hole, corrected on a surface for the hole's periodic images. Each functional takes the same structure, which r²SCAN+rVV10 in our DFT code relaxed, mostly from a learned potential's proposal. Each element's binding energies are tied to one measured line, so the functionals' agreement on their size shows little, and it's their changes between members that test them. The runs have a frozen core, and on our test molecules r²SCAN's 2p shifts of Al, Si, P and S were on average 6 to 7% larger than all-electron PySCF's, by up to 0.6 eV, and some metals' were off by as large a share or more. A small shift whose initial- and final-state parts nearly cancel can be off by a larger one. A member with unlike atoms of an element gives the sort that its note names. Unless the quantity names an element, that atom can be of another element from one member to the next, as the one that binds comes first. Outside metals each face has its own zero, its vacuum level, so a change of binding energy between faces includes that of their potentials, and spectra wouldn't show it as it stands. Members can differ in their site and coverage, and their own records have the known errors."], "members": [{"member": "AlCl3", "note": "2p3/2 of Al in AlCl3, bonded to 3 Cl, and to F of the surface; its sort is unchecked against measurements", "r²SCAN": 81.79, "HSE06": 81.79, "PBEsol": 81.46}, {"member": "AlMe2Cl", "note": "2p3/2 of Al in AlMe2Cl, bonded to 2 C and Cl, and to O of the surface; its sort is unchecked against measurements", "r²SCAN": 78.84, "HSE06": 78.81, "PBEsol": 78.7}, {"member": "AlMe3", "note": "2p3/2 of Al in AlMe3, bonded to 3 C, and to O of the surface; its sort is unchecked against measurements", "r²SCAN": 78.27, "HSE06": 78.23, "PBEsol": 78.16}, {"member": "AlEt3", "note": "2p3/2 of Al in AlEt3, bonded to 3 C, and to O of the surface; its sort is unchecked against measurements", "r²SCAN": 78.09, "HSE06": 78.05, "PBEsol": 78.0}], "agreement": {"margin": 0.1, "all methods": {"on_each_member's_sign": {"agree": 4, "disagree": 0}, "on_each_pair's_order": {"agree": 6, "disagree": 0}}, "HSE06 against r²SCAN": {"on_each_member's_sign": {"agree": 4, "disagree": 0}, "on_each_pair's_order": {"agree": 6, "disagree": 0}, "mean_difference": -0.0275, "mean_absolute_difference_as_percent_of_the_mean_size": 0.0, "mean_absolute_difference_in_changes_between_members_as_percent_of_their_mean_size": 1.1}, "PBEsol against r²SCAN": {"on_each_member's_sign": {"agree": 4, "disagree": 0}, "on_each_pair's_order": {"agree": 6, "disagree": 0}, "mean_difference": -0.168, "mean_absolute_difference_as_percent_of_the_mean_size": 0.2, "mean_absolute_difference_in_changes_between_members_as_percent_of_their_mean_size": 6.4}}}, {"quantity": "shift of the named atom's line from the free molecule's, in eV", "methods_and_checks": ["Plane-wave PAW DFT in VASP 6.6.1, as the difference of total energies with and without a core hole, corrected on a surface for the hole's periodic images. Each functional takes the same structure, which r²SCAN+rVV10 in our DFT code relaxed, mostly from a learned potential's proposal. Each element's binding energies are tied to one measured line, so the functionals' agreement on their size shows little, and it's their changes between members that test them. The runs have a frozen core, and on our test molecules r²SCAN's 2p shifts of Al, Si, P and S were on average 6 to 7% larger than all-electron PySCF's, by up to 0.6 eV, and some metals' were off by as large a share or more. A small shift whose initial- and final-state parts nearly cancel can be off by a larger one. A member with unlike atoms of an element gives the sort that its note names. Unless the quantity names an element, that atom can be of another element from one member to the next, as the one that binds comes first. Outside metals each face has its own zero, its vacuum level, so a change of binding energy between faces includes that of their potentials, and spectra wouldn't show it as it stands. Members can differ in their site and coverage, and their own records have the known errors."], "members": [{"member": "AlCl3", "note": "2p3/2 of Al in AlCl3, bonded to 3 Cl, and to F of the surface; counted from free AlCl3's Al bonded to 3 Cl; its sort is unchecked against measurements", "r²SCAN": -0.85, "HSE06": -0.85, "PBEsol": -0.95}, {"member": "AlMe2Cl", "note": "2p3/2 of Al in AlMe2Cl, bonded to 2 C and Cl, and to O of the surface; counted from free AlMe2Cl's Al bonded to 2 C and Cl; its sort is unchecked against measurements", "r²SCAN": -1.62, "HSE06": -1.62, "PBEsol": -1.67}, {"member": "AlMe3", "note": "2p3/2 of Al in AlMe3, bonded to 3 C, and to O of the surface; counted from free AlMe3's Al bonded to 3 C; its sort is unchecked against measurements", "r²SCAN": -1.07, "HSE06": -1.07, "PBEsol": -1.16}, {"member": "AlEt3", "note": "2p3/2 of Al in AlEt3, bonded to 3 C, and to O of the surface; counted from free AlEt3's Al bonded to 3 C; its sort is unchecked against measurements", "r²SCAN": -0.81, "HSE06": -0.82, "PBEsol": -0.88}], "agreement": {"margin": 0.1, "all methods": {"on_each_member's_sign": {"agree": 4, "disagree": 0}, "on_each_pair's_order": {"agree": 5, "disagree": 0, "too_close_to_tell": 1}}, "HSE06 against r²SCAN": {"on_each_member's_sign": {"agree": 4, "disagree": 0}, "on_each_pair's_order": {"agree": 5, "disagree": 0, "too_close_to_tell": 1}, "mean_difference": -0.0025, "mean_absolute_difference_as_percent_of_the_mean_size": 0.2, "mean_absolute_difference_in_changes_between_members_as_percent_of_their_mean_size": 1.1}, "PBEsol against r²SCAN": {"on_each_member's_sign": {"agree": 4, "disagree": 0}, "on_each_pair's_order": {"agree": 5, "disagree": 0, "too_close_to_tell": 1}, "mean_difference": -0.0775, "mean_absolute_difference_as_percent_of_the_mean_size": 7.1, "mean_absolute_difference_in_changes_between_members_as_percent_of_their_mean_size": 6.4}}}, {"quantity": "Cl 2p3/2 binding energy from the clean face's vacuum level, in eV", "methods_and_checks": ["Plane-wave PAW DFT in VASP 6.6.1, as the difference of total energies with and without a core hole, corrected on a surface for the hole's periodic images. Each functional takes the same structure, which r²SCAN+rVV10 in our DFT code relaxed, mostly from a learned potential's proposal. Each element's binding energies are tied to one measured line, so the functionals' agreement on their size shows little, and it's their changes between members that test them. The runs have a frozen core, and on our test molecules r²SCAN's 2p shifts of Al, Si, P and S were on average 6 to 7% larger than all-electron PySCF's, by up to 0.6 eV, and some metals' were off by as large a share or more. A small shift whose initial- and final-state parts nearly cancel can be off by a larger one. A member with unlike atoms of an element gives the sort that its note names. Unless the quantity names an element, that atom can be of another element from one member to the next, as the one that binds comes first. Outside metals each face has its own zero, its vacuum level, so a change of binding energy between faces includes that of their potentials, and spectra wouldn't show it as it stands. Members can differ in their site and coverage, and their own records have the known errors."], "members": [{"member": "AlCl3", "note": "2p3/2 of Cl in AlCl3, bonded to Al, and to Hf of the surface; its sort is unchecked against measurements", "r²SCAN": 205.91, "HSE06": 205.95, "PBEsol": 205.86}, {"member": "AlMe2Cl", "note": "2p3/2 of Cl in AlMe2Cl, bonded to Al, and to Hf of the surface; its sort is unchecked against measurements", "r²SCAN": 204.7, "HSE06": 204.71, "PBEsol": 204.65}], "agreement": {"margin": 0.1, "all methods": {"on_each_member's_sign": {"agree": 2, "disagree": 0}, "on_each_pair's_order": {"agree": 1, "disagree": 0}}, "HSE06 against r²SCAN": {"on_each_member's_sign": {"agree": 2, "disagree": 0}, "on_each_pair's_order": {"agree": 1, "disagree": 0}, "mean_difference": 0.025, "mean_absolute_difference_as_percent_of_the_mean_size": 0.0, "mean_absolute_difference_in_changes_between_members_as_percent_of_their_mean_size": 2.5}, "PBEsol against r²SCAN": {"on_each_member's_sign": {"agree": 2, "disagree": 0}, "on_each_pair's_order": {"agree": 1, "disagree": 0}, "mean_difference": -0.05, "mean_absolute_difference_as_percent_of_the_mean_size": 0.0, "mean_absolute_difference_in_changes_between_members_as_percent_of_their_mean_size": 0.0}}}, {"quantity": "shift from the substrate's own line, of a surface atom that the species has changed, in eV", "methods_and_checks": ["Plane-wave PAW DFT in VASP 6.6.1, as the difference of total energies with and without a core hole, corrected on a surface for the hole's periodic images. Each functional takes the same structure, which r²SCAN+rVV10 in our DFT code relaxed, mostly from a learned potential's proposal. Each element's binding energies are tied to one measured line, so the functionals' agreement on their size shows little, and it's their changes between members that test them. The runs have a frozen core, and on our test molecules r²SCAN's 2p shifts of Al, Si, P and S were on average 6 to 7% larger than all-electron PySCF's, by up to 0.6 eV, and some metals' were off by as large a share or more. A small shift whose initial- and final-state parts nearly cancel can be off by a larger one. A member with unlike atoms of an element gives the sort that its note names. Unless the quantity names an element, that atom can be of another element from one member to the next, as the one that binds comes first. Outside metals each face has its own zero, its vacuum level, so a change of binding energy between faces includes that of their potentials, and spectra wouldn't show it as it stands. Members can differ in their site and coverage, and their own records have the known errors."], "members": [{"member": "AlCl3", "note": "4f7/2 of surface Hf bonded to 3 O and 3 F, and to Cl of the species; its sort is unchecked against measurements", "r²SCAN": 0.79, "HSE06": 0.82, "PBEsol": 0.73}, {"member": "AlMe2Cl", "note": "4f7/2 of surface Hf bonded to 5 O and F, and to Cl of the species; its sort is unchecked against measurements", "r²SCAN": 0.82, "HSE06": 0.86, "PBEsol": 0.74}, {"member": "AlMe3", "note": "4f7/2 of surface Hf bonded to 5 O and F, and to C of the species; its sort is unchecked against measurements", "r²SCAN": 0.78, "HSE06": 0.83, "PBEsol": 0.7}, {"member": "AlEt3", "note": "4f7/2 of surface Hf bonded to 5 O and F, and to C of the species; its sort is unchecked against measurements", "r²SCAN": 0.72, "HSE06": 0.79, "PBEsol": 0.63}], "agreement": {"margin": 0.1, "all methods": {"on_each_member's_sign": {"agree": 4, "disagree": 0}, "on_each_pair's_order": {"agree": 0, "disagree": 0, "too_close_to_tell": 6}}, "HSE06 against r²SCAN": {"on_each_member's_sign": {"agree": 4, "disagree": 0}, "on_each_pair's_order": {"agree": 0, "disagree": 0, "too_close_to_tell": 6}, "mean_difference": 0.0475, "mean_absolute_difference_as_percent_of_the_mean_size": 6.1, "mean_absolute_difference_in_changes_between_members_as_percent_of_their_mean_size": null}, "PBEsol against r²SCAN": {"on_each_member's_sign": {"agree": 4, "disagree": 0}, "on_each_pair's_order": {"agree": 0, "disagree": 0, "too_close_to_tell": 6}, "mean_difference": -0.0775, "mean_absolute_difference_as_percent_of_the_mean_size": 10.0, "mean_absolute_difference_in_changes_between_members_as_percent_of_their_mean_size": null}}}, {"quantity": "C 1s binding energy from the clean face's vacuum level, in eV", "methods_and_checks": ["Plane-wave PAW DFT in VASP 6.6.1, as the difference of total energies with and without a core hole, corrected on a surface for the hole's periodic images. Each functional takes the same structure, which r²SCAN+rVV10 in our DFT code relaxed, mostly from a learned potential's proposal. Each element's binding energies are tied to one measured line, so the functionals' agreement on their size shows little, and it's their changes between members that test them. The runs have a frozen core, and on our test molecules r²SCAN's 2p shifts of Al, Si, P and S were on average 6 to 7% larger than all-electron PySCF's, by up to 0.6 eV, and some metals' were off by as large a share or more. A small shift whose initial- and final-state parts nearly cancel can be off by a larger one. A member with unlike atoms of an element gives the sort that its note names. Unless the quantity names an element, that atom can be of another element from one member to the next, as the one that binds comes first. Outside metals each face has its own zero, its vacuum level, so a change of binding energy between faces includes that of their potentials, and spectra wouldn't show it as it stands. Members can differ in their site and coverage, and their own records have the known errors."], "members": [{"member": "AlMe2Cl", "note": "1s of C in AlMe2Cl, bonded to 3 H and Al; the mean of 1 at 288.26 and 1 at 288.73 in r²SCAN; its sort is unchecked against measurements", "r²SCAN": 288.49, "HSE06": 288.55, "PBEsol": 288.56}, {"member": "AlMe3", "note": "1s of C in AlMe3, bonded to 3 H and Al, and to Hf of the surface; its sort is unchecked against measurements", "r²SCAN": 289.17, "HSE06": 289.24, "PBEsol": 289.2}, {"member": "AlEt3", "note": "1s of C in AlEt3, bonded to 2 H, C and Al, and to Hf of the surface; its sort is unchecked against measurements", "r²SCAN": 289.19, "HSE06": 289.26, "PBEsol": 289.26}], "agreement": {"margin": 0.1, "all methods": {"on_each_member's_sign": {"agree": 3, "disagree": 0}, "on_each_pair's_order": {"agree": 2, "disagree": 0, "too_close_to_tell": 1}}, "HSE06 against r²SCAN": {"on_each_member's_sign": {"agree": 3, "disagree": 0}, "on_each_pair's_order": {"agree": 2, "disagree": 0, "too_close_to_tell": 1}, "mean_difference": 0.0667, "mean_absolute_difference_as_percent_of_the_mean_size": 0.0, "mean_absolute_difference_in_changes_between_members_as_percent_of_their_mean_size": 1.4}, "PBEsol against r²SCAN": {"on_each_member's_sign": {"agree": 3, "disagree": 0}, "on_each_pair's_order": {"agree": 2, "disagree": 0, "too_close_to_tell": 1}, "mean_difference": 0.0567, "mean_absolute_difference_as_percent_of_the_mean_size": 0.0, "mean_absolute_difference_in_changes_between_members_as_percent_of_their_mean_size": 5.7}}}]}